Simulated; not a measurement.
{"formula": "GaCrTeO6", "space_group": "P4_2nm", "property": "magnetic ordering temperature, exchange couplings and magnons", "method": {"name": "r²SCAN+U (U = 1 eV on Cr) fit to collinear orders' energies, with a classical Monte Carlo", "program": "The DFT code and UppASD 6.0.2", "known_error": "On oxides and fluorides with a U it was mostly too low, and came within a quarter of the measured ordering temperature for 7 of 9 in our first test but only 1 of 11 in a second, where it gave 0.1 to 2 times the measured one, and it was far too high for a ferromagnetic iodide."}, "notes": ["These values belong to the calculated collinear order, which may well not be the real one, and another order would have others.", "The couplings are from the energies of collinear orders, with the relaxed crystal held. 14 runs were made, in cells of up to 36 atoms. The k-meshes have 24 to 75 points.", "The model leaves out anisotropy, which can hold a collinear order against a small gain.", "The Curie–Weiss temperature is much rougher than an ordering temperature, and can have the wrong sign where couplings compete.", "A coupling's neighbours are the number of such pairs that an atom of its first site has, on average.", "With the same couplings, quantum spins S would have mean-field and Curie–Weiss temperatures (S + 1)/S times as large as these classical ones.", "With a U the couplings and magnons may still be too strong. Classical spins order too low, which can hide that in the temperature.", "The values leave out spin–orbit coupling.", "The remaining notes are on the crystal's structure and ground state.", "In our tests on oxides, the gap in r²SCAN with a U missed measured ones by 0.5 eV on average, and was about as often too wide as too narrow.", "r²SCAN+U can choose the wrong magnetic order, or give one to a crystal that really has none."], "caution": "Some of these results are doubtful; see the notes after them.", "structure": {"cell": {"a": 4.556, "c": 9.022}, "sites": [["Ga", "2a", 0, 0, 0], ["Cr", "2a", 0, 0, 0.331], ["Te", "2a", 0, 0, 0.6658], ["O", "4c", 0.1925, 0.1925, 0.829], ["O", "4c", 0.1932, 0.1932, 0.5026], ["O", "4c", 0.1992, 0.1992, 0.1644]], "relaxed_in": "r²SCAN+U (U = 1 eV on Cr)", "starting_structure": "a calculated one from the Alexandria database"}, "values": {"neel_temperature_K": null, "mean_field_temperature_K": null, "curie_weiss_temperature_K": -12, "model_keeps_the_order": false, "magnon_bandwidth_meV": null, "mean_spins_with_what_they_induce_μB": {"Cr": 3.0}, "chief_couplings": [{"pair": "Cr–Cr", "distance_Å": 4.56, "neighbours": 4, "spins": "half opposed", "J_meV": -0.17}, {"pair": "Cr–Cr", "distance_Å": 5.54, "neighbours": 4, "spins": "half opposed", "J_meV": -0.24}, {"pair": "Cr–Cr", "distance_Å": 5.54, "neighbours": 4, "spins": "half opposed", "J_meV": 0.02}, {"pair": "Cr–Cr", "distance_Å": 6.44, "neighbours": 2, "spins": "opposed", "J_meV": -0.72}, {"pair": "Cr–Cr", "distance_Å": 9.02, "neighbours": 2, "spins": "parallel", "J_meV": -0.03}]}, "ground_state": {"method": "r²SCAN+U", "program": "dft", "energy_above_hull_meV_per_atom": 0, "magnetic_order": "antiferromagnetic"}, "notes_on_the_results": {"notes": ["They are fitted to E = −Σ J e·e over pairs of unit vectors, so a positive J favours parallel spins. There are 5 couplings, out to 9.0 Å, which take in those of longer bonds. The fit has no separate term for 3 bonds within that reach. The fit misses the energies by 0.01 meV per spin, where those energies span 2.3 meV per spin.", "All of one atom's couplings add up to: Cr +1.39 meV. In such a sum each counts as positive where it favours this order. In the model, parallel spins lie 2.2 meV per spin above this order, with the structure held.", "Cooled in UppASD, the model ends in a spiral or canted state, 0.12 meV per spin below this order. That gain is 14.6% of the cooled state's energy. In that state the Cr–Cr pairs at 5.54 Å that are opposed in this order have a mean cosine of 0.00, and the Cr–Cr pairs at 5.54 Å that are parallel in this order have a mean cosine of 0.00.", "In a classical Monte Carlo (UppASD) the cooled state orders at 1.8 K, against 6.3 K in mean field. Since that state isn't the collinear order that was calculated, neither of its temperatures is given as a value."]}, "run_times": {"this_property": ["r²SCAN+U single point, 5 runs (36 atoms, spin-polarised): from 16 s (24 k-points) to 26 s (32 k-points) on 16 vCPUs (AMD EPYC), summing to 95 s.", "r²SCAN+U single point, 9 runs (spin-polarised): from 24 s (18 atoms, 75 k-points) to 57 s (36 atoms, 36 k-points) on 4 vCPUs (AMD EPYC), summing to 6.3 min.", "UppASD, classical Heisenberg Monte Carlo temperature scan with the model's ground state (4 spins and 32 couplings per cell, supercells of some thousands of spins): 25 s on 16 vCPUs (AMD EPYC).", "Together these used 57 vCPU-minutes."]}}